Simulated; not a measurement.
{"formula": "Ti4CuAlN2", "space_group": "P-6m2", "property": "relaxed structure and formation energy", "method": {"name": "r²SCAN", "program": "dft", "known_error": "On compounds other than oxides and halides in our tests, it missed measured formation enthalpies by 0.06 eV per atom and volumes by 1.6% on average. Its competing phases and elements may have used any of our builds. Put on one zero, their energies agreed within 0.13 meV per atom in nine of ten, but about one magnetic run in fifty ended in another state."}, "notes": ["A learned potential took the relaxation's first steps, and DFT finished it. No distortion of lower symmetry was looked for, except any that an order of spins or orbitals brings, so the crystal may be unstable against one.", "The hull is built from a list of measured and predicted phases of these elements, in the same method. Most of those were relaxed by a learned potential and then loosely by DFT, which in a few left the potential's cell as it was.", "In our tests the cohesive energies of 22 transition metals missed by 0.4 eV per atom on average, and a compound carries its elements' errors in proportion.", "The states at the Fermi level are averaged over about 0.1 eV.", "A label such as Ti1 counts that element's sites, in the structure's order.", "Our list of phases has no other structure of this formula, so none was compared."], "structure": {"cell": {"a": 2.973, "c": 13.288}, "sites": [["Ti", "2g", 0, 0, 0.3317], ["Ti", "2h", "1/3", "2/3", 0.1567], ["Cu", "1a", 0, 0, 0], ["Al", "1d", "1/3", "2/3", 0.5], ["N", "2i", "2/3", "1/3", 0.2436]], "relaxed_in": "r²SCAN", "before_relaxation": {"source": "a calculated one from the Open Quantum Materials Database", "space_group": "P-6m2", "cell": {"a": 2.98, "c": 13.325}, "sites": [["Ti", "2g", 0, 0, 0.3332], ["Ti", "2h", "1/3", "2/3", 0.1573], ["Cu", "1a", 0, 0, 0], ["Al", "1d", "1/3", "2/3", 0.5], ["N", "2i", "2/3", "1/3", 0.245]]}}, "values": {"formation_energy_eV_per_atom": -1.141, "energy_above_hull_meV_per_atom": 65, "cohesive_energy_eV_per_atom": 5.62, "band_gap_eV": 0.0, "states_at_fermi_level_per_eV_per_atom": 0.53, "unenhanced_sommerfeld_coefficient_mJ_per_K2_per_mol_of_atoms": 1.24, "density_g_per_cm3": 5.06, "volume_Å3_per_atom": 12.71, "magnetic_order": "none", "dimensions_of_bonding": 3, "is_polar": false, "nearest_neighbours_Å": {"Ti–N": 2.07, "Ti–Cu": 2.7, "Ti–Al": 2.82}, "neighbours": {"Ti1": "3 N at 2.08 Å, 3 Al at 2.82 Å and 9 Ti (3 at 2.89 and 6 at 2.97 Å)", "Ti2": "3 N at 2.07 Å, 3 Cu at 2.70 Å and 9 Ti (3 at 2.89 and 6 at 2.97 Å)", "Cu": "6 Ti at 2.70 Å and 6 Cu at 2.97 Å [anticuboctahedron]", "Al": "6 Ti at 2.82 Å and 6 Al at 2.97 Å [anticuboctahedron]", "N": "6 Ti (3 at 2.07 and 3 at 2.08 Å) [NTi₆ octahedron]"}, "lowest_mixture_of_other_formulas": [{"formula": "Ti2N", "space_group": "P4_2/mnm", "share_of_atoms": 0.312, "formation_energy_eV_per_atom": -1.458, "structure_is_from": "the Materials Project"}, {"formula": "Ti3CuAl2N", "space_group": "Fd-3m", "share_of_atoms": 0.292, "formation_energy_eV_per_atom": -0.923, "structure_is_by_analogy": true}, {"formula": "Ti6N5", "space_group": "C2/m", "share_of_atoms": 0.229, "formation_energy_eV_per_atom": -1.854, "structure_is_from": "Alexandria"}, {"formula": "Cu2TiAl", "space_group": "Fm-3m", "share_of_atoms": 0.167, "formation_energy_eV_per_atom": -0.337, "structure_is_from": "the Materials Project"}], "energy_above_that_mixture_meV_per_atom": 65}, "notes_on_the_results": {"notes": ["Through its 3 N, each Ti shares edges with 3 Ti, and corners with 9 Ti (Ti–N–Ti 91 to 180°). That count leaves out Cu and Al.", "The formation energy is relative to ω-Ti (lower in r²SCAN than its usual form), fcc Cu, fcc Al and N₂ molecules.", "No lower state came from starting with parallel or opposed spins."]}, "run_times": {"relaxation_and_ground_state": ["The learned potential PET-MAD, first guess at the structure, which DFT may not use (8 atoms): 13 s on 4 vCPUs (Intel Xeon).", "r²SCAN single point, 9 runs (8 atoms): from 6 s (432 k-points, light settings) to 15 s (432 k-points, spin-polarised, light settings) on 4 vCPUs (AMD EPYC), summing to 1.9 min.", "r²SCAN single point, 2 runs (16 atoms, 216 k-points, spin-polarised, light settings): 17 to 18 s each on 16 vCPUs (AMD EPYC).", "r²SCAN relaxation (8 atoms, 441 k-points, 6 steps): 18 s on 4 vCPUs (AMD EPYC).", "r²SCAN single point with band energies (8 atoms, 507 k-points, bands at 174 k-points): 28 s on 4 vCPUs (AMD EPYC).", "Together these used 21 vCPU-minutes."]}}